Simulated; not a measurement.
{"formula": "Ti4FeRu", "space_group": "Amm2", "property": "orbital make-up of the electronic states", "method": {"name": "r²SCAN, with Löwdin's projections of the states", "program": "our DFT code", "known_error": "In our tests on 61 crystals, our DFT code and VASP agreed within 0.05 eV on a centre and 1 point on a share nine times in ten, but another choice of orbitals often changes a share by 10 to 60% of itself, and typically moves a centre by 0.1 eV, or by 0.3 for an early metal's d and 0.7 for a metal's p."}, "notes": ["Our DFT code projects the states on free atoms' orbitals, made orthogonal by Löwdin's method, and our own script averages over energy, so counts and shares are approximate.", "A shell's centre is the mean energy of the middle 80% of its filled states, over all its element's atoms, and its marks are the means around their 10% and 90% points. Its count includes its share of the bonds, so a formally empty shell has one too.", "Energies are from the Fermi level, and states are counted down to −12 eV, or −17 for Ti 3d. A shell may have gaps between its marks, so its centre is a mean and needn't be a level. Weight in a distant band can pull a mark far out, and the centre too.", "Densities of states are of both spins, and are converged to about 5%, except beside narrow peaks and in dips. Those at the Fermi level are averaged over about 0.1 eV, so beside a steep edge they take in its tail.", "The rest of the states lies in shells that aren't named, such as most elements' outer s, or in no orbital, as between the atoms. Most metals' empty p shells aren't projected on, so their neighbours' counts and shares take in part of that weight.", "The remaining notes are on the crystal's structure and ground state.", "r²SCAN puts the magnetic metals Cr, Fe and Co too low in energy beside many of their compounds, so one that has been made can seem unstable, most of all where that element is among its competing phases.", "r²SCAN can give a metal moments that are too large, or that the real one lacks, and can choose the wrong order."], "caution": "The crystal's structure or ground state is in some doubt; see the notes after the results.", "structure": {"cell": {"a": 4.393, "b": 3.075, "c": 13.169}, "sites": [["Ti", "2a", 0, 0, 0], ["Ti", "2a", 0, 0, 0.3075], ["Ti", "2b", 0.5, 0, 0.1502], ["Ti", "2b", 0.5, 0, 0.4663], ["Fe", "2a", 0, 0, 0.6505], ["Ru", "2b", 0.5, 0, 0.81]], "relaxed_in": "r²SCAN", "starting_structure": "a calculated one from the Open Quantum Materials Database"}, "values": {"filled_shells": {"Ti 3d": {"electrons_per_atom": 2.9, "centre_eV": -1.75, "lower_mark_eV": -3.6, "upper_mark_eV": -0.4}, "Fe 3d": {"electrons_per_atom": 6.9, "centre_eV": -1.84, "lower_mark_eV": -3.2, "upper_mark_eV": -0.8}, "Ru 4d": {"electrons_per_atom": 7.4, "centre_eV": -2.92, "lower_mark_eV": -4.1, "upper_mark_eV": -1.5}}, "states_at_the_fermi_level_per_eV_per_atom": 0.72, "mean_states_per_eV_per_atom_in_ranges_from_the_fermi_level": {"−1.5 to 0 eV": 1.1, "−0.3 to 0 eV": 0.75, "0 to 0.3 eV": 0.7, "0 to 1.5 eV": 1.0}, "shares_at_the_fermi_level_percent": {"Ti 3d": 72, "Fe 3d": 8, "Ru 4d": 4, "the rest": 15}, "states_at_the_fermi_level_per_eV_per_atom_of_its_element": {"Ti 3d": 0.78, "Fe 3d": 0.37, "Ru 4d": 0.18}}, "ground_state": {"method": "r²SCAN", "program": "our DFT code", "energy_above_hull_meV_per_atom": 28, "magnetic_order": "antiferromagnetic", "kind_of_order_is_decided_in_this_method": false}, "repeats": [{"of": "the analysis of the shells", "report": ["Our own script projected VASP's r²SCAN states of our DFT code's structure on free atoms' orbitals, made orthogonal by Löwdin's method, so counts and shares are approximate.", "Filled states per atom, of the shells that this analysis covers, with their centre, and in brackets their mean energies around the 10% and the 90% mark: Ti 3d, 2.9 electrons at −1.75 eV (−3.61 to −0.38); Fe 3d, 6.9 electrons at −1.84 eV (−3.15 to −0.80); Ru 4d, 7.4 electrons at −2.92 eV (−4.07 to −1.50).", "Energies are from the Fermi level, and states are counted down to −12 eV, or −17 for Ti 3d. A shell may have gaps between its marks, and a little weight in a distant band can pull either one far out."]}, {"of": "the analysis of the Fermi level", "report": ["Our own script projected VASP's r²SCAN states of our DFT code's structure on free atoms' orbitals, made orthogonal by Löwdin's method, so counts and shares are approximate.", "States at the Fermi level, per eV and per atom of each element: Ti 3d 0.751, Fe 3d 0.355 and Ru 4d 0.177. So the states there are 72% Ti 3d, 8% Fe 3d, 4% Ru 4d and 16% in other orbitals.", "All the states, of both spins, per eV and atom: 0.698 at the Fermi level. Below it they average 0.755 over 0.3 eV and 1.102 over 1.5 eV, and above it 0.696 and 0.992.", "Within 1.5 eV of the Fermi level, and averaged over about 0.1 eV, that density is highest (1.80) at the upper end of that range. It is lowest (0.66) at +0.30 eV."]}], "notes_on_the_results": {"notes": ["Within 1.5 eV of the Fermi level the density of states, per eV and atom and averaged over about 0.1 eV, is highest (1.81) at the upper end of that range. Within 1.5 eV of the Fermi level it is lowest (0.66) at +0.30 eV.", "The remaining notes are on the crystal's structure and ground state.", "The magnetic order is undecided, since the lowest states are too close to rank with confidence."]}, "run_times": {"this_property": ["Our DFT code, r²SCAN single point with density of states, 2 runs (12 atoms, 288 k-points, 1,575-point k-mesh for the density of states, spin-polarised): 96 s to 4.5 min each on 16 vCPUs (AMD EPYC)."]}}